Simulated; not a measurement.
{"formula": "PtS2", "space_group": "Pbca", "property": "band gap", "method": {"name": "HSE06, without phonons or spin–orbit coupling, but for the values that name the coupling", "program": "dft", "known_error": "In our tests on nine compounds of Pd, Pt or Ir without moments, none an oxide, fluoride or chloride, HSE06 missed the measured gap by 0.3 eV on average, either way."}, "notes": ["HSE06's band edges were sought on its k-mesh, at points where the ground state's bands lie at or near their edges, and where its own levels pointed to a narrower gap. So a place that symmetry doesn't fix is usually taken from those bands, and is only rough.", "The change that spin–orbit coupling makes to the gap is from HSE06 made self-consistent with it.", "Coordinates of k are in the reciprocal axes of the conventional cell."], "values": {"band_gap_eV": 1.91, "gap_type": "indirect", "valence_top_at": "Γ", "conduction_bottom_at": "near k = (0.3, 0.43, 0)", "least_direct_gap_eV": 2.3, "least_direct_gap_at": "Γ", "band_gap_with_spin_orbit_eV": 1.86, "least_direct_gap_with_spin_orbit_eV": 2.21}, "measured": ["Measured on PtS2 (P-3m1): band gap 0.95 eV.", "Measured on PtS2 (P-3m1): band gap 0.95 eV (layer-type structure).", "Measured on PtS2 (P-3m1): band gap 0.7 eV (powder, quoted from Hulliger)."], "structure": {"cell": {"a": 5.435, "b": 5.52, "c": 7.985}, "sites": [["Pt", "4a", 0, 0, 0], ["S", "8c", 0.1072, 0.113, 0.4206]], "relaxed_in": "r²SCAN+rVV10", "starting_structure": "a calculated one from the Alexandria database"}, "ground_state": {"method": "r²SCAN+rVV10", "program": "dft", "energy_above_hull_meV_per_atom": 76, "band_gap_eV": 1.17, "band_gap_with_spin_orbit_eV": 1.12, "magnetic_order": "none"}, "notes_on_the_results": {"notes": ["The remaining notes are on the crystal's structure and ground state.", "The crystal lies 76 meV per atom above another structure of this formula, a measured one (COD 1541044) in space group P-3m1."]}, "run_times": {"this_property": ["HSE06 single point with band energies, 2 runs (12 atoms): 11 s (3×3×3 k-mesh, bands at 1 k-point) and 26 s (64 k-points, bands at 2 k-points) on 16 vCPUs (AMD EPYC).", "HSE06+SOC single point with band energies (12 atoms, 3×3×3 k-mesh, bands at 1 k-point): 38 s on 16 vCPUs (AMD EPYC).", "Together these used 20 vCPU-minutes."]}}